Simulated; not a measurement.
{"material": "amorphous Sc₀.₉Ta₀.₁O₁.₆ on 4H-SiC", "family": "amorphous insulators on GaN and silicon carbide", "design": {"channel": "4H-SiC", "host": "Sc", "guest": "Ta", "share": 0.1, "nitrogen": 0}, "what": "one periodic stack of amorphous Sc₀.₉Ta₀.₁O₁.₆ and 4H-SiC(0001), with two interfaces", "formula": "Sc34Ta4C120H24O73Si120", "method": "Quenched from the melt with the learned potential PET-MAD, and partly relaxed in r²SCAN with the channel's inner planes held. The barriers use this stack's line-up, HSE06 edges for the channel, and dielectric-dependent PBE0 edges for the vibrating glass. The channel is two mirrored halves, whose backs are capped with hydrogen and face each other across a gap.", "check_against_measurements": {"summary": "Barriers for holes were compared with 18 photoemission values from three groups, mostly of simple oxides on GaN. A change of insulator within one group's values was 0.63 eV off, against 1.03 eV for predicting no change, but among the metal oxides alone it was hardly better than predicting no change. Barriers for electrons failed the same check (1.6 eV off, no better than no change), and oxynitrides, the interface's own dipole and the other properties are unchecked.", "properties": {"barrier for holes": {"bar": "missed, with an error in a change of 0.63 eV, where 0.5 was allowed and predicting no change gives 1.03", "least_change_taken_as_resolved": "0.65 eV"}}, "failed": {"barrier for electrons": "an error in a change of 1.63 eV, against a bar of 0.50 and 1.60 for predicting no change"}}, "known_limit": "Against 12 measured cases on GaN and SiC, ten of this method's conduction edges were within about 0.8 eV, as often high as low. MgO's was about 3 eV too low, and that of an oxide of Al and Ti 1.5 eV too high. So a change in the barrier for electrons between insulators was no better than predicting none.", "caveats": ["By our own rule, a cell is partly crystallised if its cations' strongest Bragg peak is over half a perfect crystal's. Glassy ones have 0.15 to 0.4 of it, and some lie between.", "The hybrid's gaps of these glasses can miss those of real films by about 2 eV either way. Silica's is 9.9 eV against a measured 8.9 (Afanas'ev and Stesmans, 2000), and MgO's barriers on GaN are 2.3 eV for holes and 0.1 for electrons, against a measured 1.2 and 2.8 (Supardan and colleagues, 2019)."], "caution": "Some of these results are doubtful; see the notes after them.", "quench_ps": 13.8, "partly_crystallised": false, "strongest_bragg_peak_of_the_cations": 0.42, "barriers_ev": {"electrons": 0.607, "holes": 2.008}, "r2scan_gap_at_one_k_point_ev": 1.648, "largest_force_left_ev_angstrom": 0.025, "structure_from_learned_potential": {"lattice_angstrom": [[9.228, 5.328, 0.0], [-9.228, 5.328, 0.0], [0.0, 0.0, 43.651]], "sites_fractional": [["Si", 0.0005, 0.5002, 0.6277], ["Si", 0.17, 0.8331, 0.6264], ["Si", 0.0035, 0.0025, 0.6287], ["Si", 0.1717, 0.3357, 0.6288], ["Si", 0.3345, 0.6645, 0.6281], ["Si", 0.3321, 0.1646, 0.6284], ["Si", 0.5045, 0.5031, 0.6287], ["Si", 0.6699, 0.835, 0.6302], ["Si", 0.5026, 0.0037, 0.6293], ["Si", 0.6676, 0.3354, 0.6275], ["Si", 0.8382, 0.6682, 0.6277], ["Si", 0.8374, 0.1692, 0.6291], ["C", 0.1682, 0.6653, 0.6132], ["C", 0.3364, 0.0011, 0.6134], ["C", 0.1685, 0.1684, 0.6137], ["C", 0.3368, 0.5004, 0.6136], ["C", 0.5022, 0.8348, 0.6153], ["C", 0.4996, 0.3334, 0.6142], ["C", 0.67, 0.6695, 0.6141], ["C", 0.8353, 0.0012, 0.6147], ["C", 0.6701, 0.1685, 0.6141], ["C", 0.8349, 0.5002, 0.6131], ["C", 0.0037, 0.8363, 0.6135], ["C", 0.0033, 0.3344, 0.6143], ["Si", 0.1668, 0.6661, 0.57], ["Si", 0.3342, 0.0004, 0.5702], ["Si", 0.1669, 0.167, 0.5704], ["Si", 0.3339, 0.4999, 0.5704], ["Si", 0.5005, 0.8337, 0.571], ["Si", 0.4996, 0.3334, 0.5705], ["Si", 0.667, 0.6675, 0.5706], ["Si", 0.8334, 1.0, 0.5708], ["Si", 0.6673, 0.1668, 0.5706], ["Si", 0.8335, 0.4999, 0.5701], ["Si", 0.0004, 0.8341, 0.5702], ["Si", 0.0004, 0.3332, 0.5705], ["C", 0.1667, 0.5, 0.5558], ["C", 0.3333, 0.8333, 0.5558], ["C", 0.1667, 1.0, 0.5558], ["C", 0.3333, 0.3333, 0.5558], ["C", 0.5, 0.6667, 0.5558], ["C", 0.5, 0.1667, 0.5558], ["C", 0.6667, 0.5, 0.5558], ["C", 0.8333, 0.8333, 0.5558], ["C", 0.6667, 1.0, 0.5558], ["C", 0.8333, 0.3333, 0.5558], ["C", 0.0, 0.6667, 0.5558], ["C", 0.0, 0.1667, 0.5558], ["Si", 0.1667, 0.5, 0.5124], ["Si", 0.3333, 0.8333, 0.5124], ["Si", 0.1667, 1.0, 0.5124], ["Si", 0.3333, 0.3333, 0.5124], ["Si", 0.5, 0.6667, 0.5124], ["Si", 0.5, 0.1667, 0.5124], ["Si", 0.6667, 0.5, 0.5124], ["Si", 0.8333, 0.8333, 0.5124], ["Si", 0.6667, 1.0, 0.5124], ["Si", 0.8333, 0.3333, 0.5124], ["Si", 0.0, 0.6667, 0.5124], ["Si", 0.0, 0.1667, 0.5124], ["C", 0.1667, 0.6667, 0.498], ["C", 0.3333, 0.0, 0.498], ["C", 0.1667, 0.1667, 0.498], ["C", 0.3333, 0.5, 0.498], ["C", 0.5, 0.8333, 0.498], ["C", 0.5, 0.3333, 0.498], ["C", 0.6667, 0.6667, 0.498], ["C", 0.8333, 0.0, 0.498], ["C", 0.6667, 0.1667, 0.498], ["C", 0.8333, 0.5, 0.498], ["C", 0.0, 0.8333, 0.498], ["C", 0.0, 0.3333, 0.498], ["Si", 0.1667, 0.6667, 0.4547], ["Si", 0.3333, 0.0, 0.4547], ["Si", 0.1667, 0.1667, 0.4547], ["Si", 0.3333, 0.5, 0.4547], ["Si", 0.5, 0.8333, 0.4547], ["Si", 0.5, 0.3333, 0.4547], ["Si", 0.6667, 0.6667, 0.4547], ["Si", 0.8333, 0.0, 0.4547], ["Si", 0.6667, 0.1667, 0.4547], ["Si", 0.8333, 0.5, 0.4547], ["Si", 0.0, 0.8333, 0.4547], ["Si", 0.0, 0.3333, 0.4547], ["C", 1.0, 0.5, 0.4405], ["C", 0.1667, 0.8333, 0.4405], ["C", 0.0, 0.0, 0.4405], ["C", 0.1667, 0.3333, 0.4405], ["C", 0.3333, 0.6667, 0.4405], ["C", 0.3333, 0.1667, 0.4405], ["C", 0.5, 0.5, 0.4405], ["C", 0.6667, 0.8333, 0.4405], ["C", 0.5, 1.0, 0.4405], ["C", 0.6667, 0.3333, 0.4405], ["C", 0.8333, 0.6667, 0.4405], ["C", 0.8333, 0.1667, 0.4405], ["Si", 1.0, 0.5, 0.3971], ["Si", 0.1667, 0.8333, 0.3971], ["Si", 0.0, 0.0, 0.3971], ["Si", 0.1667, 0.3333, 0.3971], ["Si", 0.3333, 0.6667, 0.3971], ["Si", 0.3333, 0.1667, 0.3971], ["Si", 0.5, 0.5, 0.3971], ["Si", 0.6667, 0.8333, 0.3971], ["Si", 0.5, 1.0, 0.3971], ["Si", 0.6667, 0.3333, 0.3971], ["Si", 0.8333, 0.6667, 0.3971], ["Si", 0.8333, 0.1667, 0.3971], ["C", 0.1667, 0.6667, 0.3826], ["C", 0.3333, 0.0, 0.3826], ["C", 0.1667, 0.1667, 0.3826], ["C", 0.3333, 0.5, 0.3826], ["C", 0.5, 0.8333, 0.3826], ["C", 0.5, 0.3333, 0.3826], ["C", 0.6667, 0.6667, 0.3826], ["C", 0.8333, 0.0, 0.3826], ["C", 0.6667, 0.1667, 0.3826], ["C", 0.8333, 0.5, 0.3826], ["C", 0.0, 0.8333, 0.3826], ["C", 0.0, 0.3333, 0.3826], ["H", 0.1667, 0.6667, 0.3581], ["H", 0.3333, 0.0, 0.3581], ["H", 0.1667, 0.1667, 0.3581], ["H", 0.3333, 0.5, 0.3581], ["H", 0.5, 0.8333, 0.3581], ["H", 0.5, 0.3333, 0.3581], ["H", 0.6667, 0.6667, 0.3581], ["H", 0.8333, 0.0, 0.3581], ["H", 0.6667, 0.1667, 0.3581], ["H", 0.8333, 0.5, 0.3581], ["H", 0.0, 0.8333, 0.3581], ["H", 0.0, 0.3333, 0.3581], ["Si", 0.0011, 0.5077, 0.9987], ["Si", 0.1651, 0.8359, 0.999], ["Si", 0.9948, 0.0005, 0.9994], ["Si", 0.166, 0.3354, 0.0077], ["Si", 0.3306, 0.6704, 0.9992], ["Si", 0.3352, 0.1699, 0.999], ["Si", 0.502, 0.5033, 0.9992], ["Si", 0.6639, 0.8349, 0.9997], ["Si", 0.4981, 0.0019, 0.9994], ["Si", 0.6645, 0.3342, 0.9996], ["Si", 0.8326, 0.6706, 0.9992], ["Si", 0.8275, 0.1676, 0.9999], ["C", 0.1655, 0.6699, 0.0146], ["C", 0.3313, 0.002, 0.0139], ["C", 0.1649, 0.1668, 0.0138], ["C", 0.334, 0.5029, 0.0139], ["C", 0.4982, 0.8345, 0.0141], ["C", 0.5, 0.3365, 0.0143], ["C", 0.666, 0.6692, 0.0141], ["C", 0.8309, 0.0024, 0.0144], ["C", 0.6645, 0.1693, 0.0148], ["C", 0.8321, 0.5021, 0.0136], ["C", 0.9987, 0.8364, 0.014], ["C", 0.9985, 0.3367, 0.0132], ["Si", 0.1664, 0.6679, 0.0574], ["Si", 0.3331, 0.0002, 0.0572], ["Si", 0.1664, 0.1657, 0.0582], ["Si", 0.3343, 0.5012, 0.0582], ["Si", 0.4997, 0.8339, 0.0573], ["Si", 0.5007, 0.3338, 0.0574], ["Si", 0.667, 0.6671, 0.0574], ["Si", 0.8323, 0.9997, 0.0575], ["Si", 0.6658, 0.1669, 0.0576], ["Si", 0.8331, 0.5007, 0.0571], ["Si", 0.9995, 0.8334, 0.0573], ["Si", 0.9991, 0.3341, 0.0581], ["C", 0.1667, 0.5, 0.072], ["C", 0.3333, 0.8333, 0.072], ["C", 0.1667, 1.0, 0.072], ["C", 0.3333, 0.3333, 0.072], ["C", 0.5, 0.6667, 0.072], ["C", 0.5, 0.1667, 0.072], ["C", 0.6667, 0.5, 0.072], ["C", 0.8333, 0.8333, 0.072], ["C", 0.6667, 1.0, 0.072], ["C", 0.8333, 0.3333, 0.072], ["C", 0.0, 0.6667, 0.072], ["C", 0.0, 0.1667, 0.072], ["Si", 0.1667, 0.5, 0.1154], ["Si", 0.3333, 0.8333, 0.1154], ["Si", 0.1667, 1.0, 0.1154], ["Si", 0.3333, 0.3333, 0.1154], ["Si", 0.5, 0.6667, 0.1154], ["Si", 0.5, 0.1667, 0.1154], ["Si", 0.6667, 0.5, 0.1154], ["Si", 0.8333, 0.8333, 0.1154], ["Si", 0.6667, 1.0, 0.1154], ["Si", 0.8333, 0.3333, 0.1154], ["Si", 0.0, 0.6667, 0.1154], ["Si", 0.0, 0.1667, 0.1154], ["C", 0.1667, 0.6667, 0.1298], ["C", 0.3333, 0.0, 0.1298], ["C", 0.1667, 0.1667, 0.1298], ["C", 0.3333, 0.5, 0.1298], ["C", 0.5, 0.8333, 0.1298], ["C", 0.5, 0.3333, 0.1298], ["C", 0.6667, 0.6667, 0.1298], ["C", 0.8333, 0.0, 0.1298], ["C", 0.6667, 0.1667, 0.1298], ["C", 0.8333, 0.5, 0.1298], ["C", 0.0, 0.8333, 0.1298], ["C", 0.0, 0.3333, 0.1298], ["Si", 0.1667, 0.6667, 0.1731], ["Si", 0.3333, 0.0, 0.1731], ["Si", 0.1667, 0.1667, 0.1731], ["Si", 0.3333, 0.5, 0.1731], ["Si", 0.5, 0.8333, 0.1731], ["Si", 0.5, 0.3333, 0.1731], ["Si", 0.6667, 0.6667, 0.1731], ["Si", 0.8333, 0.0, 0.1731], ["Si", 0.6667, 0.1667, 0.1731], ["Si", 0.8333, 0.5, 0.1731], ["Si", 0.0, 0.8333, 0.1731], ["Si", 0.0, 0.3333, 0.1731], ["C", 1.0, 0.5, 0.1873], ["C", 0.1667, 0.8333, 0.1873], ["C", 0.0, 0.0, 0.1873], ["C", 0.1667, 0.3333, 0.1873], ["C", 0.3333, 0.6667, 0.1873], ["C", 0.3333, 0.1667, 0.1873], ["C", 0.5, 0.5, 0.1873], ["C", 0.6667, 0.8333, 0.1873], ["C", 0.5, 1.0, 0.1873], ["C", 0.6667, 0.3333, 0.1873], ["C", 0.8333, 0.6667, 0.1873], ["C", 0.8333, 0.1667, 0.1873], ["Si", 1.0, 0.5, 0.2307], ["Si", 0.1667, 0.8333, 0.2307], ["Si", 0.0, 0.0, 0.2307], ["Si", 0.1667, 0.3333, 0.2307], ["Si", 0.3333, 0.6667, 0.2307], ["Si", 0.3333, 0.1667, 0.2307], ["Si", 0.5, 0.5, 0.2307], ["Si", 0.6667, 0.8333, 0.2307], ["Si", 0.5, 1.0, 0.2307], ["Si", 0.6667, 0.3333, 0.2307], ["Si", 0.8333, 0.6667, 0.2307], ["Si", 0.8333, 0.1667, 0.2307], ["C", 0.1667, 0.6667, 0.2452], ["C", 0.3333, 0.0, 0.2452], ["C", 0.1667, 0.1667, 0.2452], ["C", 0.3333, 0.5, 0.2452], ["C", 0.5, 0.8333, 0.2452], ["C", 0.5, 0.3333, 0.2452], ["C", 0.6667, 0.6667, 0.2452], ["C", 0.8333, 0.0, 0.2452], ["C", 0.6667, 0.1667, 0.2452], ["C", 0.8333, 0.5, 0.2452], ["C", 0.0, 0.8333, 0.2452], ["C", 0.0, 0.3333, 0.2452], ["H", 0.1667, 0.6667, 0.2697], ["H", 0.3333, 0.0, 0.2697], ["H", 0.1667, 0.1667, 0.2697], ["H", 0.3333, 0.5, 0.2697], ["H", 0.5, 0.8333, 0.2697], ["H", 0.5, 0.3333, 0.2697], ["H", 0.6667, 0.6667, 0.2697], ["H", 0.8333, 0.0, 0.2697], ["H", 0.6667, 0.1667, 0.2697], ["H", 0.8333, 0.5, 0.2697], ["H", 0.0, 0.8333, 0.2697], ["H", 0.0, 0.3333, 0.2697], ["O", 0.6217, 0.5908, 0.7866], ["O", 0.8439, 0.5423, 0.782], ["Ta", 0.3632, 0.8872, 0.8628], ["O", 0.7611, 0.5211, 0.7211], ["Sc", 0.2688, 0.1454, 0.8787], ["O", 0.3303, 0.8666, 0.9032], ["Sc", 0.6629, 0.0076, 0.694], ["Sc", 0.83, 0.3763, 0.8089], ["Ta", 0.6733, 0.9213, 0.8181], ["O", 0.005, 0.4996, 0.7269], ["O", 0.0, 0.6682, 0.9103], ["Sc", 0.0216, 0.1773, 0.6954], ["O", 0.6756, 0.2035, 0.7165], ["O", 0.6753, 0.8414, 0.6685], ["O", 0.527, 0.9124, 0.7335], ["Sc", 0.6865, 0.0961, 0.7588], ["Sc", 0.4578, 0.3367, 0.9326], ["O", 0.0037, 0.8338, 0.8406], ["O", 0.3291, 0.0314, 0.8453], ["Sc", 0.9441, 0.6835, 0.7457], ["O", 0.8244, 0.8509, 0.9097], ["Sc", 0.9192, 0.9704, 0.7535], ["O", 0.1711, 0.3523, 0.7269], ["O", 0.6467, 0.2483, 0.84], ["O", 0.987, 0.9999, 0.962], ["O", 0.2974, 0.6369, 0.7231], ["Sc", 0.6145, 0.1515, 0.9318], ["O", 0.1357, 0.7913, 0.7228], ["O", 0.1214, 0.1276, 0.8457], ["O", 0.218, 0.6948, 0.7737], ["Sc", 0.6286, 0.6751, 0.927], ["O", 0.72, 0.0767, 0.9073], ["O", 0.9518, 0.351, 0.8467], ["O", 0.3197, 0.663, 0.9627], ["Sc", 0.0215, 0.2282, 0.8198], ["O", 0.8038, 0.1429, 0.8004], ["O", 0.483, 0.7249, 0.8131], ["O", 0.6638, 0.3371, 0.6651], ["O", 0.1783, 0.3381, 0.6667], ["Sc", 0.7123, 0.6777, 0.6947], ["O", 0.9977, 0.5018, 0.6657], ["O", 0.2175, 0.7084, 0.8476], ["O", 0.1577, 0.5324, 0.899], ["O", 0.3368, 0.05, 0.7225], ["O", 0.4946, 0.21, 0.9012], ["Sc", 0.7644, 0.1811, 0.8671], ["Sc", 0.6272, 0.4311, 0.7579], ["O", 0.6556, 0.5069, 0.9119], ["Sc", 0.126, 0.9894, 0.8104], ["O", 0.842, 0.0821, 0.7264], ["Sc", 0.3574, 0.5058, 0.6958], ["Sc", 0.8322, 0.5065, 0.9343], ["O", 0.3377, 0.1843, 0.9625], ["O", 0.5607, 0.9565, 0.8528], ["O", 0.511, 0.5149, 0.6664], ["Ta", 0.1505, 0.4897, 0.7507], ["Sc", 0.4925, 0.1997, 0.6959], ["O", 0.4171, 0.3097, 0.7924], ["Sc", 0.2577, 0.6148, 0.8112], ["Sc", 0.8364, 0.6863, 0.8142], ["O", 0.8194, 0.1677, 0.9629], ["Sc", 0.279, 0.183, 0.7515], ["O", 0.0013, 0.5158, 0.9615], ["Sc", 0.816, 0.0072, 0.9371], ["Sc", 0.3126, 0.4949, 0.8831], ["O", 0.8446, 0.1709, 0.6674], ["Sc", 0.4871, 0.1409, 0.8064], ["Sc", 0.8225, 0.3972, 0.697], ["O", 0.8443, 0.0584, 0.849], ["O", 0.5028, 0.0101, 0.9627], ["O", 0.4573, 0.3256, 0.7282], ["O", 0.8681, 0.8044, 0.7244], ["O", 0.1552, 0.8299, 0.9616], ["O", 0.174, 0.8265, 0.6639], ["O", 0.8444, 0.6678, 0.6645], ["O", 0.504, 0.51, 0.962], ["O", 0.5408, 0.6257, 0.7231], ["Sc", 0.1642, 0.6639, 0.691], ["O", 0.3236, 0.1471, 0.666], ["O", 0.0513, 0.4157, 0.7898], ["Sc", 0.9978, 0.5324, 0.8736], ["O", 0.8363, 0.5308, 0.8439], ["O", 0.0787, 0.1264, 0.785], ["O", 0.3337, 0.5215, 0.7757], ["O", 0.5244, 0.4621, 0.8475], ["Ta", 0.4496, 0.4843, 0.8108], ["Sc", 0.6525, 0.4016, 0.8715], ["O", 0.8348, 0.6746, 0.9614], ["O", 0.1014, 0.0791, 0.7242], ["O", 0.2916, 0.0294, 0.7809], ["O", 0.6513, 0.2666, 0.7772], ["O", 0.5129, 0.0194, 0.667], ["O", 0.6621, 0.3329, 0.9612], ["O", 0.5143, 0.9795, 0.791], ["O", 0.6686, 0.8365, 0.962], ["O", 0.9698, 0.834, 0.7807], ["O", 0.747, 0.8056, 0.8337], ["Sc", 0.9308, 0.9348, 0.8668], ["O", 0.0163, 0.0149, 0.6665], ["Sc", 0.1919, 0.68, 0.9325], ["Sc", 0.5096, 0.7245, 0.7565], ["Sc", 0.1527, 0.9627, 0.6945], ["O", 0.3093, 0.3232, 0.9022], ["O", 0.3223, 0.6482, 0.6658], ["O", 0.7097, 0.8938, 0.7754], ["O", 0.105, 0.9928, 0.899], ["Sc", 0.0108, 0.8521, 0.9323], ["Sc", 0.3294, 0.8941, 0.7515], ["O", 0.4817, 0.6549, 0.8994], ["O", 0.8074, 0.3704, 0.8973], ["O", 0.2709, 0.4512, 0.8346]]}, "structure_after_r2scan": {"lattice_angstrom": [[9.228, 5.328, 0.0], [-9.228, 5.328, 0.0], [0.0, 0.0, 43.651]], "sites_fractional": [["Si", 0.9989, 0.4979, 0.6273], ["Si", 0.169, 0.8306, 0.6262], ["Si", 0.0027, 0.0002, 0.6284], ["Si", 0.1703, 0.3331, 0.6283], ["Si", 0.3334, 0.6625, 0.6277], ["Si", 0.3309, 0.162, 0.6283], ["Si", 0.5034, 0.5008, 0.6282], ["Si", 0.669, 0.8324, 0.6298], ["Si", 0.5019, 0.0013, 0.6289], ["Si", 0.6666, 0.3331, 0.6274], ["Si", 0.8368, 0.6661, 0.6274], ["Si", 0.8365, 0.1669, 0.6288], ["C", 0.1671, 0.6633, 0.613], ["C", 0.3355, 0.9989, 0.6133], ["C", 0.1677, 0.1662, 0.6136], ["C", 0.3358, 0.4986, 0.6135], ["C", 0.5013, 0.8327, 0.6151], ["C", 0.4987, 0.3312, 0.6142], ["C", 0.6691, 0.6674, 0.6139], ["C", 0.8346, 0.9992, 0.6146], ["C", 0.6694, 0.1667, 0.614], ["C", 0.8336, 0.4982, 0.613], ["C", 0.0029, 0.8342, 0.6134], ["C", 0.0022, 0.3325, 0.6142], ["Si", 0.1666, 0.6658, 0.57], ["Si", 0.334, 1.0, 0.5702], ["Si", 0.1669, 0.1666, 0.5704], ["Si", 0.3337, 0.4995, 0.5703], ["Si", 0.5003, 0.8332, 0.5709], ["Si", 0.4993, 0.3328, 0.5705], ["Si", 0.6669, 0.6671, 0.5705], ["Si", 0.8333, 0.9996, 0.5708], ["Si", 0.6673, 0.1665, 0.5705], ["Si", 0.8332, 0.4995, 0.57], ["Si", 0.0003, 0.8338, 0.5702], ["Si", 0.0002, 0.3329, 0.5705], ["C", 0.1667, 0.5, 0.5558], ["C", 0.3333, 0.8333, 0.5558], ["C", 0.1667, 1.0, 0.5558], ["C", 0.3333, 0.3333, 0.5558], ["C", 0.5, 0.6667, 0.5558], ["C", 0.5, 0.1667, 0.5558], ["C", 0.6667, 0.5, 0.5558], ["C", 0.8333, 0.8333, 0.5558], ["C", 0.6667, 1.0, 0.5558], ["C", 0.8333, 0.3333, 0.5558], ["C", 0.0, 0.6667, 0.5558], ["C", 0.0, 0.1667, 0.5558], ["Si", 0.1667, 0.5, 0.5124], ["Si", 0.3333, 0.8333, 0.5124], ["Si", 0.1667, 1.0, 0.5124], ["Si", 0.3333, 0.3333, 0.5124], ["Si", 0.5, 0.6667, 0.5124], ["Si", 0.5, 0.1667, 0.5124], ["Si", 0.6667, 0.5, 0.5124], ["Si", 0.8333, 0.8333, 0.5124], ["Si", 0.6667, 1.0, 0.5124], ["Si", 0.8333, 0.3333, 0.5124], ["Si", 0.0, 0.6667, 0.5124], ["Si", 0.0, 0.1667, 0.5124], ["C", 0.1667, 0.6667, 0.498], ["C", 0.3333, 0.0, 0.498], ["C", 0.1667, 0.1667, 0.498], ["C", 0.3333, 0.5, 0.498], ["C", 0.5, 0.8333, 0.498], ["C", 0.5, 0.3333, 0.498], ["C", 0.6667, 0.6667, 0.498], ["C", 0.8333, 0.0, 0.498], ["C", 0.6667, 0.1667, 0.498], ["C", 0.8333, 0.5, 0.498], ["C", 0.0, 0.8333, 0.498], ["C", 0.0, 0.3333, 0.498], ["Si", 0.1667, 0.6667, 0.4547], ["Si", 0.3333, 0.0, 0.4547], ["Si", 0.1667, 0.1667, 0.4547], ["Si", 0.3333, 0.5, 0.4547], ["Si", 0.5, 0.8333, 0.4547], ["Si", 0.5, 0.3333, 0.4547], ["Si", 0.6667, 0.6667, 0.4547], ["Si", 0.8333, 0.0, 0.4547], ["Si", 0.6667, 0.1667, 0.4547], ["Si", 0.8333, 0.5, 0.4547], ["Si", 0.0, 0.8333, 0.4547], ["Si", 0.0, 0.3333, 0.4547], ["C", 1.0, 0.5, 0.4405], ["C", 0.1667, 0.8333, 0.4405], ["C", 0.0, 0.0, 0.4405], ["C", 0.1667, 0.3333, 0.4405], ["C", 0.3333, 0.6667, 0.4405], ["C", 0.3333, 0.1667, 0.4405], ["C", 0.5, 0.5, 0.4405], ["C", 0.6667, 0.8333, 0.4405], ["C", 0.5, 1.0, 0.4405], ["C", 0.6667, 0.3333, 0.4405], ["C", 0.8333, 0.6667, 0.4405], ["C", 0.8333, 0.1667, 0.4405], ["Si", 1.0, 0.5, 0.3971], ["Si", 0.1667, 0.8333, 0.3971], ["Si", 0.0, 0.0, 0.3971], ["Si", 0.1667, 0.3333, 0.3971], ["Si", 0.3333, 0.6667, 0.3971], ["Si", 0.3333, 0.1667, 0.3971], ["Si", 0.5, 0.5, 0.3971], ["Si", 0.6667, 0.8333, 0.3971], ["Si", 0.5, 1.0, 0.3971], ["Si", 0.6667, 0.3333, 0.3971], ["Si", 0.8333, 0.6667, 0.3971], ["Si", 0.8333, 0.1667, 0.3971], ["C", 0.1667, 0.6667, 0.3826], ["C", 0.3333, 0.0, 0.3826], ["C", 0.1667, 0.1667, 0.3826], ["C", 0.3333, 0.5, 0.3826], ["C", 0.5, 0.8333, 0.3826], ["C", 0.5, 0.3333, 0.3826], ["C", 0.6667, 0.6667, 0.3826], ["C", 0.8333, 0.0, 0.3826], ["C", 0.6667, 0.1667, 0.3826], ["C", 0.8333, 0.5, 0.3826], ["C", 0.0, 0.8333, 0.3826], ["C", 0.0, 0.3333, 0.3826], ["H", 0.1667, 0.6667, 0.3581], ["H", 0.3333, 0.0, 0.3581], ["H", 0.1667, 0.1667, 0.3581], ["H", 0.3333, 0.5, 0.3581], ["H", 0.5, 0.8333, 0.3581], ["H", 0.5, 0.3333, 0.3581], ["H", 0.6667, 0.6667, 0.3581], ["H", 0.8333, 0.0, 0.3581], ["H", 0.6667, 0.1667, 0.3581], ["H", 0.8333, 0.5, 0.3581], ["H", 0.0, 0.8333, 0.3581], ["H", 0.0, 0.3333, 0.3581], ["Si", 0.0005, 0.5049, 0.9987], ["Si", 0.1649, 0.8338, 0.9989], ["Si", 0.9949, 0.9988, 0.9994], ["Si", 0.1655, 0.3337, 0.0074], ["Si", 0.33, 0.6678, 0.9991], ["Si", 0.3337, 0.1677, 0.999], ["Si", 0.5006, 0.5008, 0.9991], ["Si", 0.6628, 0.8324, 0.9996], ["Si", 0.4973, 0.9998, 0.9992], ["Si", 0.6635, 0.3318, 0.9996], ["Si", 0.8317, 0.6683, 0.999], ["Si", 0.8271, 0.1655, 0.9997], ["C", 0.165, 0.6679, 0.0144], ["C", 0.3308, 0.0002, 0.0137], ["C", 0.1641, 0.1653, 0.0138], ["C", 0.3334, 0.501, 0.014], ["C", 0.4976, 0.8327, 0.0139], ["C", 0.499, 0.3344, 0.0141], ["C", 0.6652, 0.6672, 0.0139], ["C", 0.8304, 0.0004, 0.0141], ["C", 0.664, 0.1673, 0.0146], ["C", 0.8315, 0.5002, 0.0134], ["C", 0.9984, 0.8344, 0.0138], ["C", 0.9977, 0.3345, 0.0133], ["Si", 0.1664, 0.6675, 0.0573], ["Si", 0.3331, 0.9998, 0.057], ["Si", 0.1662, 0.1656, 0.0581], ["Si", 0.3341, 0.5007, 0.0582], ["Si", 0.4994, 0.8335, 0.0572], ["Si", 0.5005, 0.3334, 0.0573], ["Si", 0.6668, 0.6666, 0.0573], ["Si", 0.8321, 0.9993, 0.0574], ["Si", 0.6657, 0.1663, 0.0575], ["Si", 0.833, 0.5004, 0.057], ["Si", 0.9994, 0.8331, 0.0572], ["Si", 0.999, 0.3336, 0.0581], ["C", 0.1667, 0.5, 0.072], ["C", 0.3333, 0.8333, 0.072], ["C", 0.1667, 1.0, 0.072], ["C", 0.3333, 0.3333, 0.072], ["C", 0.5, 0.6667, 0.072], ["C", 0.5, 0.1667, 0.072], ["C", 0.6667, 0.5, 0.072], ["C", 0.8333, 0.8333, 0.072], ["C", 0.6667, 1.0, 0.072], ["C", 0.8333, 0.3333, 0.072], ["C", 0.0, 0.6667, 0.072], ["C", 0.0, 0.1667, 0.072], ["Si", 0.1667, 0.5, 0.1154], ["Si", 0.3333, 0.8333, 0.1154], ["Si", 0.1667, 1.0, 0.1154], ["Si", 0.3333, 0.3333, 0.1154], ["Si", 0.5, 0.6667, 0.1154], ["Si", 0.5, 0.1667, 0.1154], ["Si", 0.6667, 0.5, 0.1154], ["Si", 0.8333, 0.8333, 0.1154], ["Si", 0.6667, 1.0, 0.1154], ["Si", 0.8333, 0.3333, 0.1154], ["Si", 0.0, 0.6667, 0.1154], ["Si", 0.0, 0.1667, 0.1154], ["C", 0.1667, 0.6667, 0.1298], ["C", 0.3333, 0.0, 0.1298], ["C", 0.1667, 0.1667, 0.1298], ["C", 0.3333, 0.5, 0.1298], ["C", 0.5, 0.8333, 0.1298], ["C", 0.5, 0.3333, 0.1298], ["C", 0.6667, 0.6667, 0.1298], ["C", 0.8333, 0.0, 0.1298], ["C", 0.6667, 0.1667, 0.1298], ["C", 0.8333, 0.5, 0.1298], ["C", 0.0, 0.8333, 0.1298], ["C", 0.0, 0.3333, 0.1298], ["Si", 0.1667, 0.6667, 0.1731], ["Si", 0.3333, 0.0, 0.1731], ["Si", 0.1667, 0.1667, 0.1731], ["Si", 0.3333, 0.5, 0.1731], ["Si", 0.5, 0.8333, 0.1731], ["Si", 0.5, 0.3333, 0.1731], ["Si", 0.6667, 0.6667, 0.1731], ["Si", 0.8333, 0.0, 0.1731], ["Si", 0.6667, 0.1667, 0.1731], ["Si", 0.8333, 0.5, 0.1731], ["Si", 0.0, 0.8333, 0.1731], ["Si", 0.0, 0.3333, 0.1731], ["C", 1.0, 0.5, 0.1873], ["C", 0.1667, 0.8333, 0.1873], ["C", 0.0, 0.0, 0.1873], ["C", 0.1667, 0.3333, 0.1873], ["C", 0.3333, 0.6667, 0.1873], ["C", 0.3333, 0.1667, 0.1873], ["C", 0.5, 0.5, 0.1873], ["C", 0.6667, 0.8333, 0.1873], ["C", 0.5, 1.0, 0.1873], ["C", 0.6667, 0.3333, 0.1873], ["C", 0.8333, 0.6667, 0.1873], ["C", 0.8333, 0.1667, 0.1873], ["Si", 1.0, 0.5, 0.2307], ["Si", 0.1667, 0.8333, 0.2307], ["Si", 0.0, 0.0, 0.2307], ["Si", 0.1667, 0.3333, 0.2307], ["Si", 0.3333, 0.6667, 0.2307], ["Si", 0.3333, 0.1667, 0.2307], ["Si", 0.5, 0.5, 0.2307], ["Si", 0.6667, 0.8333, 0.2307], ["Si", 0.5, 1.0, 0.2307], ["Si", 0.6667, 0.3333, 0.2307], ["Si", 0.8333, 0.6667, 0.2307], ["Si", 0.8333, 0.1667, 0.2307], ["C", 0.1667, 0.6667, 0.2452], ["C", 0.3333, 0.0, 0.2452], ["C", 0.1667, 0.1667, 0.2452], ["C", 0.3333, 0.5, 0.2452], ["C", 0.5, 0.8333, 0.2452], ["C", 0.5, 0.3333, 0.2452], ["C", 0.6667, 0.6667, 0.2452], ["C", 0.8333, 0.0, 0.2452], ["C", 0.6667, 0.1667, 0.2452], ["C", 0.8333, 0.5, 0.2452], ["C", 0.0, 0.8333, 0.2452], ["C", 0.0, 0.3333, 0.2452], ["H", 0.1667, 0.6667, 0.2697], ["H", 0.3333, 0.0, 0.2697], ["H", 0.1667, 0.1667, 0.2697], ["H", 0.3333, 0.5, 0.2697], ["H", 0.5, 0.8333, 0.2697], ["H", 0.5, 0.3333, 0.2697], ["H", 0.6667, 0.6667, 0.2697], ["H", 0.8333, 0.0, 0.2697], ["H", 0.6667, 0.1667, 0.2697], ["H", 0.8333, 0.5, 0.2697], ["H", 0.0, 0.8333, 0.2697], ["H", 0.0, 0.3333, 0.2697], ["O", 0.6212, 0.5793, 0.7866], ["O", 0.8435, 0.5316, 0.782], ["Ta", 0.3611, 0.877, 0.863], ["O", 0.7584, 0.5131, 0.7209], ["Sc", 0.2677, 0.1368, 0.8787], ["O", 0.3282, 0.8585, 0.9034], ["Sc", 0.66, 0.9989, 0.6936], ["Sc", 0.8288, 0.3661, 0.8091], ["Ta", 0.6701, 0.909, 0.8176], ["O", 0.0018, 0.4891, 0.7268], ["O", 0.9977, 0.6608, 0.9102], ["Sc", 0.0192, 0.1705, 0.6949], ["O", 0.6733, 0.1946, 0.7163], ["O", 0.6731, 0.8366, 0.668], ["O", 0.5226, 0.9032, 0.7329], ["Sc", 0.683, 0.0862, 0.7584], ["Sc", 0.4572, 0.3303, 0.9328], ["O", 0.0011, 0.8223, 0.8404], ["O", 0.3278, 0.0216, 0.8456], ["Sc", 0.9404, 0.6749, 0.7455], ["O", 0.8241, 0.8448, 0.9099], ["Sc", 0.9152, 0.9608, 0.7531], ["O", 0.1685, 0.3435, 0.7264], ["O", 0.6458, 0.237, 0.8402], ["O", 0.9877, 0.997, 0.9618], ["O", 0.2925, 0.626, 0.7227], ["Sc", 0.6195, 0.1483, 0.9323], ["O", 0.1321, 0.783, 0.7228], ["O", 0.1188, 0.1167, 0.8457], ["O", 0.2207, 0.6844, 0.7732], ["Sc", 0.6273, 0.6692, 0.9272], ["O", 0.718, 0.0668, 0.9072], ["O", 0.9497, 0.3396, 0.8471], ["O", 0.3204, 0.6582, 0.9625], ["Sc", 0.0178, 0.2146, 0.8201], ["O", 0.7996, 0.1296, 0.8003], ["O", 0.4808, 0.7126, 0.8119], ["O", 0.6622, 0.3326, 0.6651], ["O", 0.1754, 0.3336, 0.6663], ["Sc", 0.7081, 0.6673, 0.6945], ["O", 0.9947, 0.498, 0.6654], ["O", 0.2184, 0.699, 0.8474], ["O", 0.1561, 0.5245, 0.8995], ["O", 0.3335, 0.0406, 0.722], ["O", 0.4965, 0.2045, 0.9013], ["Sc", 0.7628, 0.1694, 0.867], ["Sc", 0.6255, 0.4205, 0.7579], ["O", 0.6556, 0.5016, 0.9117], ["Sc", 0.1221, 0.9786, 0.81], ["O", 0.8383, 0.072, 0.7261], ["Sc", 0.3532, 0.5007, 0.6947], ["Sc", 0.8308, 0.5015, 0.9347], ["O", 0.3338, 0.1791, 0.9624], ["O", 0.5572, 0.944, 0.8518], ["O", 0.5088, 0.5114, 0.6659], ["Ta", 0.1478, 0.4796, 0.7505], ["Sc", 0.4904, 0.1896, 0.6952], ["O", 0.4149, 0.3, 0.7917], ["Sc", 0.2524, 0.601, 0.8111], ["Sc", 0.8346, 0.6746, 0.814], ["O", 0.8182, 0.1638, 0.9625], ["Sc", 0.2787, 0.1745, 0.7511], ["O", 0.0004, 0.511, 0.9614], ["Sc", 0.8165, 0.0016, 0.9373], ["Sc", 0.3102, 0.4864, 0.8833], ["O", 0.843, 0.1672, 0.6673], ["Sc", 0.4854, 0.1315, 0.8066], ["Sc", 0.8204, 0.3877, 0.6967], ["O", 0.8434, 0.0479, 0.8487], ["O", 0.5022, 0.0065, 0.9625], ["O", 0.4575, 0.3152, 0.7281], ["O", 0.8668, 0.7969, 0.7239], ["O", 0.1548, 0.8251, 0.9615], ["O", 0.1721, 0.8217, 0.6638], ["O", 0.8421, 0.6647, 0.6642], ["O", 0.503, 0.5052, 0.9618], ["O", 0.5359, 0.618, 0.7227], ["Sc", 0.1612, 0.6573, 0.6906], ["O", 0.3216, 0.1431, 0.666], ["O", 0.0484, 0.406, 0.7901], ["Sc", 0.994, 0.5207, 0.8743], ["O", 0.8354, 0.5195, 0.8439], ["O", 0.0723, 0.1139, 0.7852], ["O", 0.3298, 0.5077, 0.7754], ["O", 0.5218, 0.4461, 0.8469], ["Ta", 0.4481, 0.4746, 0.8105], ["Sc", 0.65, 0.3911, 0.8718], ["O", 0.8329, 0.6704, 0.9611], ["O", 0.0992, 0.0721, 0.7241], ["O", 0.2886, 0.0201, 0.7808], ["O", 0.6497, 0.2562, 0.7773], ["O", 0.5122, 0.0154, 0.6666], ["O", 0.6602, 0.3291, 0.9612], ["O", 0.5092, 0.9699, 0.7902], ["O", 0.6678, 0.8325, 0.9618], ["O", 0.9667, 0.823, 0.7804], ["O", 0.7445, 0.7947, 0.8329], ["Sc", 0.9294, 0.9242, 0.8668], ["O", 0.0147, 0.0102, 0.6662], ["Sc", 0.1905, 0.6737, 0.9329], ["Sc", 0.5025, 0.715, 0.7562], ["Sc", 0.1487, 0.9551, 0.6943], ["O", 0.3089, 0.3152, 0.9019], ["O", 0.3195, 0.6444, 0.6653], ["O", 0.7043, 0.8827, 0.7746], ["O", 0.1033, 0.9825, 0.8985], ["Sc", 0.0101, 0.8464, 0.9327], ["Sc", 0.3269, 0.887, 0.7516], ["O", 0.4813, 0.6468, 0.8988], ["O", 0.8057, 0.3611, 0.898], ["O", 0.2708, 0.4422, 0.8349]]}, "definitions": "The barrier for holes is the channel's valence edge less the insulator's, and that for electrons is the insulator's conduction edge less the channel's. By our own rule, the glass's valence edge passes over one filled level for every 20 anions, which in oxides usually puts it 0.2 to 0.7 eV under the highest, and with nitrogen can put it further. Its conduction edge passes over up to as many empty levels that are spread over fewer than ten atoms.", "notes_on_the_results": {"caveats": ["Half or more of this design's stacks partly crystallised, so its mean barriers aren't those of a wholly amorphous insulator."]}, "run_times": ["r²SCAN and HSE06 on the channel's crystal (8 atoms): 8 s on 16 vCPUs (Intel Xeon).", "melt, quench and vibrations of the glass with PET-MAD, 6 runs (104 atoms): 927 to 2,133 s each on 4 vCPUs (AMD EPYC, Intel Xeon).", "r²SCAN relaxation of the glass in the DFT code, 6 runs (104 atoms): 109 to 692 s each on 16 vCPUs (AMD EPYC, Intel Xeon).", "levels of the glass in the DFT code, once with HSE06 and twice with dielectric-dependent PBE0, 6 runs (104 atoms): 247 to 506 s each on 16 vCPUs (AMD EPYC, Intel Xeon).", "melt and quench of the insulator on the channel with PET-MAD, 10 runs (279 atoms): 641 to 1,990 s each on 16 vCPUs (AMD EPYC, Intel Xeon).", "r²SCAN relaxation of the stack in the DFT code, 10 runs (375 atoms): 210 to 721 s each on 16 vCPUs (Intel Xeon)."]}